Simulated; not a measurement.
{"formula": "BeAl2O4", "space_group": "Pnma", "property": "the elastic constants, and the bulk, shear and Young's moduli", "method": {"name": "small strains, starting from the crystal as relaxed in PBEsol", "program": "our DFT code", "run_in": "PBEsol", "as_run": ["Our DFT code strained the relaxed crystal, in PBEsol."], "in_general": "The cell is strained slightly along each independent direction, its atoms are relaxed, and the elastic constants are read from the stresses, in the ground state's own method and magnetic order. The moduli are Hill's means for a dense polycrystal at 0 K. They say how a perfect crystal gives at first, and nothing of when it yields or breaks. Our DFT code, VASP or ABINIT gives the forces and stresses, and our own scripts fit the constants to them. Outside our DFT code they also relax the atoms, and they correct VASP's stress for its cutoff."}, "notes": ["Our DFT code strained the relaxed crystal, in PBEsol."], "values": {"bulk_modulus_in_GPa": 224, "shear_modulus_in_GPa": 152, "Young's_modulus_in_GPa": 371}, "structure": {"cell": {"a": 9.422, "b": 5.486, "c": 4.433}, "sites": [["Be", "4c", 0.0925, 0.25, 0.4326], ["Al", "4a", 0, 0, 0], ["Al", "4c", 0.2725, 0.25, 0.9948], ["O", "4c", 0.0904, 0.25, 0.7866], ["O", "4c", 0.4334, 0.25, 0.2405], ["O", "8d", 0.1635, 0.0158, 0.2566]], "relaxed_in": "PBEsol", "starting_structure": "a measured one from the Crystallography Open Database"}, "notes_on_the_results": {"notes": ["Elastic constants in GPa (atoms relaxed under strains of about 1%, x along a and y in the plane of a and b): C₁₁ = 416, C₁₂ = 121, C₁₃ = 107, C₂₂ = 441, C₂₃ = 102, C₃₃ = 499, C₄₄ = 139, C₅₅ = 145, C₆₆ = 139.", "A polycrystal, by Hill's mean: bulk modulus 224 GPa, shear modulus 152 GPa, Young's modulus 371 GPa, Poisson's ratio 0.22."]}, "run_times": {"this_calculation": ["Our DFT code, PBEsol relaxation in a fixed cell for the elastic constants, 6 runs (28 atoms, 80 k-points): from 16 s to 49 s (both of those: 6 steps) on 16 vCPUs, summing to 2.6 min."]}}